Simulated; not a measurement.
{"material": "NbNi₃ on AlN(10-10)", "family": "contacts to nitride semiconductors", "design": {"semiconductor": "AlN", "face": "(10-10)", "contact": "NbNi3"}, "name": "NbNi₃ on AlN(10-10)", "semiconductor": "AlN", "semiconductor_face": "(10-10)", "contact": "NbNi3", "contact_structure": "relaxed from COD 1522733", "contact_space_group": "Pmmn", "spin": "none, so any magnetic order is left out", "terminating_element": null, "segregated_element": null, "method": "Periodic cells of alternating semiconductor and contact, each with two interfaces and its own orientation of the contact, which takes the strain. The learned potential PET-MAD chose each cell's endings and arrangement. Our DFT code then relaxed all but the semiconductor's middle in r²SCAN (PAW, 480 eV). A barrier joins r²SCAN's Fermi level to the bulk's HSE06 band edges through the electrostatic potential in that middle, with spin–orbit coupling in the valence edge. It and the interface energy are means of the cell's two interfaces. The interface energy is against the bulk semiconductor and the strained contact, whose strain energy is the learned potential's, at the chemical potentials given, which are in the middle of any range that is left free, and against the pure element for any added atoms. That with no reservoir has each cell at the potentials that favour it least, of those that the two crystals allow. A relaxation has settled once its forces are under 0.12 eV/Å and the next step promises under 0.03 eV, or once they are under 0.35 eV/Å and two steps have gained under 0.03 eV.", "check_against_measurements": {"summary": "This method failed its comparison with measurements on such contacts. Against published electron barriers of 13 contacts on GaN and AlN, it was 1.16 eV off (root mean square), though studies of n-type and p-type layers differ by more than that among themselves. Within one study, the difference between two contacts was 1.00 eV off, which is worse than the 0.42 eV of predicting none. AlGaN₂, BN, most compounds and interface energies are unchecked. That comparison came before the search was made to favour stoichiometric faces, and a rerun of most of its cases was still worse than predicting none. The calculated gaps of GaN and AlN are 3.15 and 5.61 eV, against a measured 3.43 (Liu et al., MRS Proceedings) and 6.02 (Physical Review B 82, 075208, 2010). So these values are this method's, and aren't known to be a real contact's.", "properties": {}}, "notes": ["every interface is clean and at 0 K; the search lets the outer 3 to 4 Å of each crystal mix, which for a reactive metal can take up most or all of the contact, as that may be only 11 Å thick", "the search is short and can miss the lowest arrangement, and the barriers have no image lowering or band bending", "the k-mesh is shifted to leave out the zone's centre, so states at a band's very edge aren't sampled; a negative barrier means that the Fermi level lies in the band, and its size is rough", "VASP supplied the band edges' small steps from the k-mesh to the true extrema, and the spin–orbit shift", "in choosing the cells, any more or less N than a stoichiometric face has was priced at whichever end of the semiconductor's range of chemical potentials favours it least"], "electron_barrier_eV": 2.88, "hole_barrier_eV": 2.73, "hse06_band_gap_eV": 5.61, "interface_energy_J_per_m2": 2.16, "interface_energy_with_no_reservoir_J_per_m2": 2.16, "values_are": "means over the cells", "cells_without_a_result": 0, "barrier_standard_error_eV": 0.16, "barrier_standard_error_is": "from the 0.27 eV by which such a contact's cells usually scatter", "chemical_potentials_against_the_elements_eV": {"Al": -1.63, "N": -1.63, "Nb": -0.56, "Ni": -0.19}, "cells": [{"contact_face": "(100)", "contact_strains_percent": [3.3, -1.8], "area_angstrom2": 46.3, "formula": "Al54N54Nb14Ni42", "electron_barrier_eV": 2.88, "hole_barrier_eV": 2.73, "interface_energy_J_per_m2": 1.98, "k_mesh": [6, 4, 1], "largest_force_eV_per_angstrom": 0.111, "relaxation_settled": true, "thickest_mixed_layer_angstrom": 0.0, "contact_atoms": 56, "contact_atoms_over_3.6_angstrom_from_the_semiconductors": 40, "structure_from_the_learned_potential": {"lattice_angstrom": [[0.0, 4.974, 0.0], [-9.318, 0.0, 0.0], [4.648, 2.466, 39.142]], "species": ["Nb", "Ni", "Nb", "Ni", "Ni", "Ni", "Ni", "Ni", "Ni", "Ni", "Ni", "Ni", "Ni", "Ni", "Nb", "Nb", "N", "N", "Al", "Al", "Al", "N", "Al", "Al", "N", "N", "N", "Al", "N", "N", "Al", "Al", "Al", "N", "N", "Al", "N", "N", "Al", "Al", "Al", "N", "Al", "N", "Al", "N", "Al", "N", "Al", "N", "Al", "N", "Al", "N", "Al", "N", "Al", "N", "Al", "N", "Al", "N", "Al", "N", "Al", "N", "Al", "N", "Al", "N", "Al", "N", "Al", "N", "Al", "N", "Al", "N", "Al", "N", "Al", "N", "Al", "N", "Al", "N", "Al", "N", "Al", "N", "Al", "N", "Al", "N", "Al", "N", "Al", "N", "Al", "N", "Al", "Al", "N", "N", "Al", "N", "Al", "N", "Al", "Al", "N", "N", "Al", "N", "N", "N", "Al", "Al", "N", "Al", "Al", "Al", "N", "N", "Nb", "Nb", "Ni", "Ni", "Ni", "Ni", "Ni", "Ni", "Ni", "Ni", "Ni", "Ni", "Ni", "Nb", "Ni", "Nb", "Ni", "Ni", "Ni", "Ni", "Ni", "Ni", "Nb", "Nb", "Ni", "Ni", "Ni", "Ni", "Ni", "Ni", "Nb", "Nb", "Ni", "Ni", "Ni", "Ni", "Ni", "Ni", "Nb", "Nb"], "cartesian_positions_angstrom": [[-6.287, 0.298, -15.414], [-3.97, 1.572, -15.436], [-1.61, 0.305, -15.388], [-3.965, 4.031, -15.405], [-1.496, 2.794, -15.391], [-8.581, 1.579, -15.379], [-6.204, 2.785, -15.376], [-8.567, 4.034, -15.358], [-3.214, 0.356, -13.506], [-7.779, 0.374, -13.39], [-5.454, 1.493, -13.351], [-0.736, 1.509, -13.334], [-0.719, 4.021, -13.341], [-5.427, 3.997, -13.335], [-3.07, 2.815, -13.21], [-7.743, 2.848, -13.088], [-6.28, 3.098, -11.314], [-9.246, 3.09, -11.309], [-6.252, 0.067, -11.257], [-9.297, 5.028, -11.228], [-3.104, 5.01, -11.197], [-3.104, 3.083, -11.174], [-4.704, 2.496, -10.357], [-1.506, 2.49, -10.355], [-4.686, 0.604, -10.323], [-1.535, 0.6, -10.307], [-7.77, 0.621, -10.271], [-7.764, 2.502, -10.25], [-4.678, 3.084, -8.564], [-1.535, 3.082, -8.561], [-4.67, 4.984, -8.517], [-1.546, 4.98, -8.507], [-7.765, 4.985, -8.477], [-7.765, 3.094, -8.5], [-3.109, 0.596, -7.64], [-3.107, 2.499, -7.652], [-6.211, 0.602, -7.614], [-0.002, 0.601, -7.612], [-6.203, 2.497, -7.609], [-0.009, 2.496, -7.608], [-6.21, 0.013, -5.815], [-6.21, 3.089, -5.832], [-3.106, 0.014, -5.831], [-3.106, 3.085, -5.855], [-0.001, 0.012, -5.814], [-0.001, 3.089, -5.831], [-7.765, 2.501, -4.931], [-7.765, 0.602, -4.931], [-4.659, 2.501, -4.931], [-4.659, 0.602, -4.931], [-1.553, 2.501, -4.931], [-1.553, 0.602, -4.931], [-4.659, 0.014, -3.138], [-4.659, 3.089, -3.138], [-1.553, 0.014, -3.138], [-1.553, 3.089, -3.138], [-7.765, 0.014, -3.138], [-7.765, 3.089, -3.138], [-6.212, 2.501, -2.242], [-6.212, 0.602, -2.242], [-3.106, 2.501, -2.242], [-3.106, 0.602, -2.242], [0.0, 2.501, -2.242], [0.0, 0.602, -2.242], [-3.106, 0.014, -0.448], [-3.106, 3.089, -0.448], [0.0, 0.014, -0.448], [0.0, 3.089, -0.448], [-6.212, 0.014, -0.448], [-6.212, 3.089, -0.448], [-4.659, 2.501, 0.448], [-4.659, 0.602, 0.448], [-1.553, 2.501, 0.448], [-1.553, 0.602, 0.448], [-7.765, 2.501, 0.448], [-7.765, 0.602, 0.448], [-1.553, 0.014, 2.242], [-1.553, 3.089, 2.242], [-7.765, 0.014, 2.242], [-7.765, 3.089, 2.242], [-4.659, 0.014, 2.242], [-4.659, 3.089, 2.242], [-3.106, 2.501, 3.138], [-3.106, 0.602, 3.138], [0.0, 2.501, 3.138], [0.0, 0.602, 3.138], [-6.212, 2.501, 3.138], [-6.212, 0.602, 3.138], [0.0, 0.014, 4.931], [0.0, 3.089, 4.931], [-6.212, 0.014, 4.931], [-6.212, 3.089, 4.931], [-3.106, 0.014, 4.931], [-3.106, 3.089, 4.931], [-1.551, 2.501, 5.815], [-1.552, 0.604, 5.832], [-7.765, 2.501, 5.831], [-7.765, 0.599, 5.854], [-4.66, 2.5, 5.814], [-4.66, 0.603, 5.831], [-4.666, 4.984, 7.608], [-1.543, 4.986, 7.609], [-4.659, 3.089, 7.612], [-1.55, 3.091, 7.614], [-7.764, 4.987, 7.651], [-7.766, 3.085, 7.639], [-3.104, 2.502, 8.477], [-3.104, 0.61, 8.502], [-6.203, 2.495, 8.506], [-0.009, 2.498, 8.516], [-6.192, 0.598, 8.56], [-0.018, 0.599, 8.563], [-3.102, 4.993, 10.252], [-3.107, 3.113, 10.27], [-6.191, 3.088, 10.307], [-0.022, 3.093, 10.322], [-6.163, 4.978, 10.353], [-0.042, 4.984, 10.356], [-7.76, 0.595, 11.173], [-7.758, 2.522, 11.194], [-4.634, 2.544, 11.227], [-1.589, 2.556, 11.254], [-4.587, 0.607, 11.308], [-1.617, 0.615, 11.318], [-3.092, 0.347, 13.091], [-7.735, 0.314, 13.211], [-0.776, 1.483, 13.32], [-5.382, 1.512, 13.33], [-5.407, 3.973, 13.338], [-0.798, 3.956, 13.355], [-3.126, 2.848, 13.39], [-7.878, 2.828, 13.504], [-3.917, 1.528, 15.352], [-1.552, 0.278, 15.374], [-3.931, 4.045, 15.376], [-6.164, 0.287, 15.386], [-8.636, 1.525, 15.398], [-6.277, 2.77, 15.388], [-8.638, 4.037, 15.436], [-1.636, 2.763, 15.414], [-0.737, 1.505, 17.49], [-5.386, 1.517, 17.474], [-0.746, 4.036, 17.497], [-5.39, 4.035, 17.478], [-7.882, 2.772, 17.479], [-3.224, 2.776, 17.479], [-7.68, 0.288, 17.479], [-3.035, 0.289, 17.464], [-8.614, 1.543, 19.569], [-3.956, 1.546, 19.569], [-8.615, 4.004, 19.569], [-3.957, 4.005, 19.569], [-1.487, 0.288, 19.57], [-6.13, 0.29, 19.57], [-1.666, 2.772, 19.572], [-6.321, 2.775, 19.571], [-0.738, 1.506, 21.65], [-5.387, 1.518, 21.665], [-0.746, 4.036, 21.643], [-5.391, 4.035, 21.661], [-7.882, 2.773, 21.66], [-3.224, 2.777, 21.66], [-7.681, 0.289, 21.663], [-3.036, 0.29, 21.677]]}, "structure_relaxed_in_r2scan": {"lattice_angstrom": [[0.0, 4.974, 0.0], [-9.318, 0.0, 0.0], [4.666, 2.451, 39.174]], "species": ["Nb", "Ni", "Nb", "Ni", "Ni", "Ni", "Ni", "Ni", "Ni", "Ni", "Ni", "Ni", "Ni", "Ni", "Nb", "Nb", "N", "N", "Al", "Al", "Al", "N", "Al", "Al", "N", "N", "N", "Al", "N", "N", "Al", "Al", "Al", "N", "N", "Al", "N", "N", "Al", "Al", "Al", "N", "Al", "N", "Al", "N", "Al", "N", "Al", "N", "Al", "N", "Al", "N", "Al", "N", "Al", "N", "Al", "N", "Al", "N", "Al", "N", "Al", "N", "Al", "N", "Al", "N", "Al", "N", "Al", "N", "Al", "N", "Al", "N", "Al", "N", "Al", "N", "Al", "N", "Al", "N", "Al", "N", "Al", "N", "Al", "N", "Al", "N", "Al", "N", "Al", "N", "Al", "N", "Al", "Al", "N", "N", "Al", "N", "Al", "N", "Al", "Al", "N", "N", "Al", "N", "N", "N", "Al", "Al", "N", "Al", "Al", "Al", "N", "N", "Nb", "Nb", "Ni", "Ni", "Ni", "Ni", "Ni", "Ni", "Ni", "Ni", "Ni", "Ni", "Ni", "Nb", "Ni", "Nb", "Ni", "Ni", "Ni", "Ni", "Ni", "Ni", "Nb", "Nb", "Ni", "Ni", "Ni", "Ni", "Ni", "Ni", "Nb", "Nb", "Ni", "Ni", "Ni", "Ni", "Ni", "Ni", "Nb", "Nb"], "cartesian_positions_angstrom": [[-6.282, 0.34, -15.456], [-3.96, 1.61, -15.444], [-1.613, 0.342, -15.425], [-3.946, 4.059, -15.432], [-1.498, 2.82, -15.406], [-8.576, 1.607, -15.37], [-6.199, 2.822, -15.399], [-8.57, 4.061, -15.366], [-3.225, 0.38, -13.506], [-7.781, 0.381, -13.381], [-5.473, 1.532, -13.4], [-0.758, 1.543, -13.36], [-0.758, 4.069, -13.392], [-5.432, 4.062, -13.424], [-3.068, 2.84, -13.226], [-7.736, 2.868, -13.095], [-6.281, 3.108, -11.247], [-9.239, 3.092, -11.288], [-6.26, 0.057, -11.271], [-9.279, 5.026, -11.252], [-3.097, 5.018, -11.214], [-3.104, 3.088, -11.175], [-4.709, 2.498, -10.371], [-1.5, 2.493, -10.376], [-4.686, 0.607, -10.319], [-1.523, 0.603, -10.306], [-7.77, 0.623, -10.252], [-7.76, 2.499, -10.25], [-4.672, 3.085, -8.55], [-1.535, 3.082, -8.554], [-4.669, 4.984, -8.534], [-1.542, 4.982, -8.525], [-7.765, 4.987, -8.486], [-7.767, 3.094, -8.482], [-3.106, 0.596, -7.638], [-3.105, 2.499, -7.661], [-6.207, 0.602, -7.608], [-0.004, 0.601, -7.604], [-6.201, 2.498, -7.616], [-0.01, 2.496, -7.614], [-6.21, 0.013, -5.824], [-6.21, 3.09, -5.822], [-3.106, 0.015, -5.841], [-3.105, 3.085, -5.846], [-0.002, 0.013, -5.822], [-0.002, 3.089, -5.821], [-7.765, 2.501, -4.931], [-7.765, 0.602, -4.931], [-4.659, 2.501, -4.931], [-4.659, 0.602, -4.931], [-1.553, 2.501, -4.931], [-1.553, 0.602, -4.931], [-4.659, 0.014, -3.138], [-4.659, 3.089, -3.138], [-1.553, 0.014, -3.138], [-1.553, 3.089, -3.138], [-7.765, 0.014, -3.138], [-7.765, 3.089, -3.138], [-6.212, 2.501, -2.242], [-6.212, 0.602, -2.242], [-3.106, 2.501, -2.242], [-3.106, 0.602, -2.242], [0.0, 2.501, -2.242], [0.0, 0.602, -2.242], [-3.106, 0.014, -0.448], [-3.106, 3.089, -0.448], [0.0, 0.014, -0.448], [0.0, 3.089, -0.448], [-6.212, 0.014, -0.448], [-6.212, 3.089, -0.448], [-4.659, 2.501, 0.448], [-4.659, 0.602, 0.448], [-1.553, 2.501, 0.448], [-1.553, 0.602, 0.448], [-7.765, 2.501, 0.448], [-7.765, 0.602, 0.448], [-1.553, 0.014, 2.242], [-1.553, 3.089, 2.242], [-7.765, 0.014, 2.242], [-7.765, 3.089, 2.242], [-4.659, 0.014, 2.242], [-4.659, 3.089, 2.242], [-3.106, 2.501, 3.138], [-3.106, 0.602, 3.138], [0.0, 2.501, 3.138], [0.0, 0.602, 3.138], [-6.212, 2.501, 3.138], [-6.212, 0.602, 3.138], [0.0, 0.014, 4.931], [0.0, 3.089, 4.931], [-6.212, 0.014, 4.931], [-6.212, 3.089, 4.931], [-3.106, 0.014, 4.931], [-3.106, 3.089, 4.931], [-1.551, 2.499, 5.823], [-1.551, 0.602, 5.822], [-7.765, 2.5, 5.84], [-7.764, 0.597, 5.846], [-4.661, 2.498, 5.821], [-4.661, 0.602, 5.821], [-4.668, 4.98, 7.613], [-1.541, 4.982, 7.615], [-4.662, 3.085, 7.603], [-1.547, 3.086, 7.607], [-7.763, 4.983, 7.66], [-7.765, 3.08, 7.637], [-3.105, 2.497, 8.486], [-3.107, 0.604, 8.481], [-6.2, 2.492, 8.524], [-0.01, 2.494, 8.533], [-6.194, 0.592, 8.553], [-0.012, 0.594, 8.549], [-3.1, 4.981, 10.248], [-3.11, 3.105, 10.251], [-6.18, 3.083, 10.305], [-0.025, 3.088, 10.318], [-6.157, 4.973, 10.374], [-0.049, 4.978, 10.369], [-7.762, 0.592, 11.173], [-7.754, 2.523, 11.212], [-4.619, 2.532, 11.251], [-1.6, 2.537, 11.27], [-4.579, 0.599, 11.287], [-1.62, 0.615, 11.246], [-3.073, 0.364, 13.094], [-7.723, 0.336, 13.223], [-0.77, 1.553, 13.419], [-5.411, 1.56, 13.388], [-5.414, 4.008, 13.359], [-0.809, 3.997, 13.4], [-3.119, 2.851, 13.38], [-7.879, 2.848, 13.505], [-3.906, 1.55, 15.362], [-1.536, 0.31, 15.396], [-3.913, 4.07, 15.369], [-6.153, 0.308, 15.403], [-8.601, 1.548, 15.427], [-6.266, 2.804, 15.422], [-8.614, 4.074, 15.443], [-1.618, 2.802, 15.453], [-0.752, 1.538, 17.506], [-5.396, 1.545, 17.483], [-0.757, 4.06, 17.511], [-5.398, 4.055, 17.488], [-7.899, 2.8, 17.484], [-3.238, 2.801, 17.476], [-7.682, 0.314, 17.507], [-3.042, 0.314, 17.484], [-8.629, 1.564, 19.585], [-3.967, 1.565, 19.585], [-8.629, 4.027, 19.585], [-3.967, 4.026, 19.585], [-1.514, 0.31, 19.585], [-6.14, 0.31, 19.585], [-1.696, 2.795, 19.585], [-6.35, 2.795, 19.585], [-0.751, 1.533, 21.664], [-5.395, 1.539, 21.686], [-0.755, 4.054, 21.659], [-5.396, 4.049, 21.683], [-7.897, 2.795, 21.686], [-3.237, 2.795, 21.695], [-7.68, 0.308, 21.664], [-3.041, 0.308, 21.686]]}}, {"contact_face": "(001)", "contact_strains_percent": [-1.8, -1.8], "area_angstrom2": 61.8, "formula": "Al72N72Nb18Ni54", "electron_barrier_eV": 2.95, "hole_barrier_eV": 2.66, "interface_energy_J_per_m2": 2.1, "k_mesh": [6, 2, 1], "largest_force_eV_per_angstrom": 0.095, "relaxation_settled": true, "thickest_mixed_layer_angstrom": 0.0, "contact_atoms": 72, "contact_atoms_over_3.6_angstrom_from_the_semiconductors": 50, "structure_from_the_learned_potential": {"lattice_angstrom": [[0.0, 4.974, 0.0], [-12.424, 0.0, 0.0], [-3.631, 0.006, 38.676]], "species": ["Nb", "Nb", "Nb", "Ni", "Ni", "Ni", "Ni", "Ni", "Ni", "Ni", "Ni", "Ni", "Ni", "Ni", "Ni", "Ni", "Ni", "Ni", "Ni", "Ni", "Ni", "Nb", "Nb", "Nb", "Al", "Al", "N", "N", "Al", "Al", "N", "N", "N", "N", "N", "Al", "Al", "Al", "N", "Al", "N", "Al", "Al", "Al", "N", "N", "Al", "N", "N", "N", "Al", "Al", "N", "N", "Al", "Al", "Al", "N", "Al", "N", "Al", "N", "Al", "N", "Al", "N", "Al", "N", "Al", "N", "Al", "N", "Al", "N", "Al", "N", "Al", "N", "Al", "N", "Al", "N", "Al", "N", "Al", "N", "Al", "N", "Al", "N", "Al", "N", "Al", "N", "Al", "N", "Al", "N", "Al", "N", "Al", "N", "Al", "N", "Al", "N", "Al", "N", "Al", "N", "Al", "N", "Al", "N", "Al", "N", "Al", "N", "Al", "N", "Al", "N", "Al", "N", "Al", "N", "Al", "N", "Al", "N", "Al", "N", "Al", "N", "Al", "N", "Al", "Al", "N", "N", "Al", "Al", "N", "N", "N", "Al", "N", "N", "Al", "Al", "Al", "N", "Al", "N", "Al", "Al", "Al", "N", "N", "N", "N", "N", "Al", "Al", "N", "N", "Al", "Al", "Nb", "Nb", "Nb", "Ni", "Ni", "Ni", "Ni", "Ni", "Ni", "Ni", "Ni", "Ni", "Ni", "Ni", "Ni", "Ni", "Ni", "Ni", "Ni", "Ni", "Ni", "Nb", "Nb", "Nb", "Nb", "Nb", "Nb", "Ni", "Ni", "Ni", "Ni", "Ni", "Ni", "Ni", "Ni", "Ni", "Ni", "Ni", "Ni", "Ni", "Ni", "Ni", "Ni", "Ni", "Ni", "Nb", "Nb", "Nb"], "cartesian_positions_angstrom": [[-4.662, 0.417, -16.404], [-8.815, 0.42, -16.325], [-0.496, 0.419, -16.295], [-4.662, 2.905, -16.219], [-0.508, 2.907, -16.104], [-8.8, 2.908, -16.113], [-6.727, 1.675, -15.572], [-2.588, 1.674, -15.56], [-6.728, 4.128, -15.555], [-2.588, 4.128, -15.544], [-10.863, 1.707, -15.407], [-10.863, 4.104, -15.392], [-4.655, 4.188, -14.08], [-4.656, 1.637, -14.083], [-0.524, 1.632, -13.97], [-8.783, 1.63, -13.982], [-0.523, 4.188, -13.959], [-8.78, 4.193, -13.973], [-6.715, 0.432, -13.543], [-2.591, 0.43, -13.534], [-10.863, 0.439, -13.361], [-6.636, 2.899, -13.186], [-2.679, 2.899, -13.181], [-10.856, 2.919, -12.944], [-9.38, 5.008, -11.296], [-12.366, 5.005, -11.298], [-12.306, 3.092, -11.239], [-9.44, 3.093, -11.233], [-6.244, 0.06, -11.237], [-3.076, 0.059, -11.232], [-3.046, 3.1, -11.186], [-6.273, 3.101, -11.19], [-4.661, 0.605, -10.364], [-1.498, 0.604, -10.348], [-7.821, 0.605, -10.349], [-4.66, 2.501, -10.357], [-7.867, 2.496, -10.33], [-1.452, 2.495, -10.329], [-10.874, 0.61, -10.253], [-10.874, 2.478, -10.167], [-4.66, 3.083, -8.569], [-1.532, 4.982, -8.526], [-7.787, 4.983, -8.528], [-4.66, 4.984, -8.536], [-7.791, 3.082, -8.546], [-1.528, 3.082, -8.546], [-10.872, 4.977, -8.465], [-10.872, 3.09, -8.436], [-3.102, 0.597, -7.655], [-6.218, 0.597, -7.655], [-6.218, 2.501, -7.646], [-3.102, 2.5, -7.646], [-0.007, 0.601, -7.606], [-9.313, 0.601, -7.607], [-9.308, 2.493, -7.583], [-0.011, 2.492, -7.582], [-6.213, 0.016, -5.835], [-6.212, 3.086, -5.853], [-3.105, 0.016, -5.835], [-3.106, 3.086, -5.853], [-0.002, 0.012, -5.81], [-0.004, 3.091, -5.815], [-9.315, 0.012, -5.81], [-9.314, 3.091, -5.815], [-7.765, 2.501, -4.931], [-7.765, 0.602, -4.931], [-4.659, 2.501, -4.931], [-4.659, 0.602, -4.931], [-1.553, 2.501, -4.931], [-1.553, 0.602, -4.931], [-10.871, 2.501, -4.931], [-10.871, 0.602, -4.931], [-4.659, 0.014, -3.138], [-4.659, 3.089, -3.138], [-1.553, 0.014, -3.138], [-1.553, 3.089, -3.138], [-10.871, 0.014, -3.138], [-10.871, 3.089, -3.138], [-7.765, 0.014, -3.138], [-7.765, 3.089, -3.138], [-6.212, 2.501, -2.242], [-6.212, 0.602, -2.242], [-3.106, 2.501, -2.242], [-3.106, 0.602, -2.242], [0.0, 2.501, -2.242], [0.0, 0.602, -2.242], [-9.318, 2.501, -2.242], [-9.318, 0.602, -2.242], [-3.106, 0.014, -0.448], [-3.106, 3.089, -0.448], [0.0, 0.014, -0.448], [0.0, 3.089, -0.448], [-9.318, 0.014, -0.448], [-9.318, 3.089, -0.448], [-6.212, 0.014, -0.448], [-6.212, 3.089, -0.448], [-4.659, 2.501, 0.448], [-4.659, 0.602, 0.448], [-1.553, 2.501, 0.448], [-1.553, 0.602, 0.448], [-10.871, 2.501, 0.448], [-10.871, 0.602, 0.448], [-7.765, 2.501, 0.448], [-7.765, 0.602, 0.448], [-1.553, 0.014, 2.242], [-1.553, 3.089, 2.242], [-10.871, 0.014, 2.242], [-10.871, 3.089, 2.242], [-7.765, 0.014, 2.242], [-7.765, 3.089, 2.242], [-4.659, 0.014, 2.242], [-4.659, 3.089, 2.242], [-3.106, 2.501, 3.138], [-3.106, 0.602, 3.138], [0.0, 2.501, 3.138], [0.0, 0.602, 3.138], [-9.318, 2.501, 3.138], [-9.318, 0.602, 3.138], [-6.212, 2.501, 3.138], [-6.212, 0.602, 3.138], [0.0, 0.014, 4.931], [0.0, 3.089, 4.931], [-9.318, 0.014, 4.931], [-9.318, 3.089, 4.931], [-6.212, 0.014, 4.931], [-6.212, 3.089, 4.931], [-3.106, 0.014, 4.931], [-3.106, 3.089, 4.931], [-1.555, 2.5, 5.81], [-1.557, 0.605, 5.815], [-10.868, 2.5, 5.81], [-10.867, 0.605, 5.815], [-7.766, 2.503, 5.835], [-7.766, 0.6, 5.852], [-4.658, 2.503, 5.835], [-4.659, 0.6, 5.852], [-10.859, 4.981, 7.582], [-1.563, 4.981, 7.583], [-10.864, 3.089, 7.606], [-1.557, 3.089, 7.607], [-4.653, 4.989, 7.646], [-7.769, 4.99, 7.646], [-4.653, 3.086, 7.655], [-7.768, 3.086, 7.655], [0.001, 0.606, 8.435], [-12.422, 2.492, 8.466], [-3.081, 0.598, 8.546], [-9.342, 0.598, 8.546], [-6.21, 2.5, 8.535], [-3.083, 2.498, 8.527], [-9.338, 2.498, 8.527], [-6.211, 0.599, 8.569], [-12.421, 4.968, 10.166], [-12.421, 3.1, 10.254], [-3.003, 4.986, 10.33], [-9.417, 4.986, 10.331], [-6.209, 4.992, 10.357], [-3.05, 3.095, 10.35], [-9.371, 3.095, 10.349], [-6.21, 3.096, 10.364], [-7.822, 0.617, 11.188], [-4.597, 0.616, 11.191], [-4.628, 2.55, 11.234], [-7.793, 2.55, 11.233], [-1.432, 0.609, 11.231], [-10.99, 0.61, 11.234], [-1.492, 2.522, 11.294], [-10.928, 2.522, 11.298], [-0.01, 0.438, 12.943], [-8.198, 0.418, 13.184], [-4.234, 0.418, 13.191], [-0.008, 2.931, 13.358], [-8.28, 2.924, 13.529], [-4.149, 2.924, 13.537], [-10.349, 1.709, 13.961], [-2.089, 1.711, 13.976], [-10.35, 4.125, 13.971], [-2.088, 4.122, 13.985], [-6.216, 4.128, 14.08], [-6.216, 1.708, 14.078], [-0.012, 1.627, 15.394], [-0.011, 4.203, 15.407], [-8.289, 1.649, 15.542], [-4.148, 1.649, 15.554], [-8.287, 4.168, 15.56], [-4.147, 4.168, 15.572], [-10.369, 0.427, 16.106], [-2.076, 0.427, 16.114], [-6.215, 0.424, 16.217], [-2.064, 2.912, 16.326], [-10.383, 2.912, 16.299], [-6.218, 2.91, 16.405], [-8.304, 0.428, 17.772], [-0.019, 0.431, 17.696], [-4.125, 0.429, 17.797], [-8.309, 2.914, 17.89], [-0.011, 2.917, 17.865], [-4.129, 2.915, 17.923], [-6.212, 1.677, 18.627], [-10.382, 1.682, 18.584], [-2.063, 1.692, 18.629], [-6.211, 4.148, 18.628], [-10.382, 4.147, 18.586], [-2.063, 4.138, 18.631], [-8.296, 1.663, 20.047], [-0.022, 1.652, 20.045], [-4.126, 1.66, 20.091], [-8.294, 4.164, 20.048], [-0.02, 4.18, 20.046], [-4.124, 4.169, 20.092], [-6.198, 0.426, 20.785], [-10.379, 0.428, 20.752], [-2.073, 0.429, 20.812], [-6.205, 2.914, 20.907], [-10.385, 2.915, 20.882], [-2.067, 2.917, 20.984]]}, "structure_relaxed_in_r2scan": {"lattice_angstrom": [[0.0, 4.974, 0.0], [-12.424, 0.0, 0.0], [-3.636, -0.001, 38.714]], "species": ["Nb", "Nb", "Nb", "Ni", "Ni", "Ni", "Ni", "Ni", "Ni", "Ni", "Ni", "Ni", "Ni", "Ni", "Ni", "Ni", "Ni", "Ni", "Ni", "Ni", "Ni", "Nb", "Nb", "Nb", "Al", "Al", "N", "N", "Al", "Al", "N", "N", "N", "N", "N", "Al", "Al", "Al", "N", "Al", "N", "Al", "Al", "Al", "N", "N", "Al", "N", "N", "N", "Al", "Al", "N", "N", "Al", "Al", "Al", "N", "Al", "N", "Al", "N", "Al", "N", "Al", "N", "Al", "N", "Al", "N", "Al", "N", "Al", "N", "Al", "N", "Al", "N", "Al", "N", "Al", "N", "Al", "N", "Al", "N", "Al", "N", "Al", "N", "Al", "N", "Al", "N", "Al", "N", "Al", "N", "Al", "N", "Al", "N", "Al", "N", "Al", "N", "Al", "N", "Al", "N", "Al", "N", "Al", "N", "Al", "N", "Al", "N", "Al", "N", "Al", "N", "Al", "N", "Al", "N", "Al", "N", "Al", "N", "Al", "N", "Al", "N", "Al", "N", "Al", "Al", "N", "N", "Al", "Al", "N", "N", "N", "Al", "N", "N", "Al", "Al", "Al", "N", "Al", "N", "Al", "Al", "Al", "N", "N", "N", "N", "N", "Al", "Al", "N", "N", "Al", "Al", "Nb", "Nb", "Nb", "Ni", "Ni", "Ni", "Ni", "Ni", "Ni", "Ni", "Ni", "Ni", "Ni", "Ni", "Ni", "Ni", "Ni", "Ni", "Ni", "Ni", "Ni", "Nb", "Nb", "Nb", "Nb", "Nb", "Nb", "Ni", "Ni", "Ni", "Ni", "Ni", "Ni", "Ni", "Ni", "Ni", "Ni", "Ni", "Ni", "Ni", "Ni", "Ni", "Ni", "Ni", "Ni", "Nb", "Nb", "Nb"], "cartesian_positions_angstrom": [[-4.655, 0.431, -16.454], [-8.81, 0.434, -16.373], [-0.49, 0.434, -16.344], [-4.658, 2.918, -16.229], [-0.498, 2.919, -16.109], [-8.802, 2.919, -16.12], [-6.727, 1.686, -15.593], [-2.582, 1.685, -15.58], [-6.727, 4.147, -15.581], [-2.582, 4.147, -15.567], [-10.86, 1.704, -15.432], [-10.86, 4.133, -15.43], [-4.654, 4.189, -14.115], [-4.654, 1.642, -14.124], [-0.532, 1.638, -13.992], [-8.769, 1.636, -14.007], [-0.537, 4.196, -13.994], [-8.764, 4.198, -14.008], [-6.692, 0.439, -13.529], [-2.613, 0.439, -13.52], [-10.861, 0.435, -13.355], [-6.635, 2.907, -13.202], [-2.676, 2.907, -13.196], [-10.858, 2.933, -12.97], [-9.393, 5.007, -11.29], [-12.35, 5.007, -11.293], [-12.301, 3.104, -11.2], [-9.442, 3.103, -11.198], [-6.253, 0.072, -11.244], [-3.066, 0.072, -11.24], [-3.044, 3.108, -11.185], [-6.275, 3.107, -11.189], [-4.66, 0.614, -10.359], [-1.489, 0.612, -10.336], [-7.83, 0.612, -10.338], [-4.66, 2.511, -10.376], [-7.871, 2.504, -10.342], [-1.447, 2.504, -10.34], [-10.872, 0.621, -10.232], [-10.873, 2.486, -10.171], [-4.66, 3.088, -8.564], [-1.53, 4.988, -8.54], [-7.788, 4.988, -8.541], [-4.66, 4.989, -8.554], [-7.787, 3.088, -8.536], [-1.531, 3.088, -8.535], [-10.872, 4.982, -8.474], [-10.871, 3.096, -8.421], [-3.103, 0.6, -7.651], [-6.216, 0.6, -7.651], [-6.216, 2.504, -7.656], [-3.104, 2.504, -7.656], [-0.008, 0.604, -7.597], [-9.311, 0.604, -7.598], [-9.307, 2.497, -7.589], [-0.012, 2.497, -7.588], [-6.213, 0.016, -5.846], [-6.212, 3.086, -5.846], [-3.105, 0.016, -5.846], [-3.106, 3.086, -5.846], [-0.003, 0.012, -5.818], [-0.005, 3.092, -5.806], [-9.315, 0.012, -5.818], [-9.313, 3.092, -5.807], [-7.765, 2.501, -4.931], [-7.765, 0.602, -4.931], [-4.659, 2.501, -4.931], [-4.659, 0.602, -4.931], [-1.553, 2.501, -4.931], [-1.553, 0.602, -4.931], [-10.871, 2.501, -4.931], [-10.871, 0.602, -4.931], [-4.659, 0.014, -3.138], [-4.659, 3.089, -3.138], [-1.553, 0.014, -3.138], [-1.553, 3.089, -3.138], [-10.871, 0.014, -3.138], [-10.871, 3.089, -3.138], [-7.765, 0.014, -3.138], [-7.765, 3.089, -3.138], [-6.212, 2.501, -2.242], [-6.212, 0.602, -2.242], [-3.106, 2.501, -2.242], [-3.106, 0.602, -2.242], [0.0, 2.501, -2.242], [0.0, 0.602, -2.242], [-9.318, 2.501, -2.242], [-9.318, 0.602, -2.242], [-3.106, 0.014, -0.448], [-3.106, 3.089, -0.448], [0.0, 0.014, -0.448], [0.0, 3.089, -0.448], [-9.318, 0.014, -0.448], [-9.318, 3.089, -0.448], [-6.212, 0.014, -0.448], [-6.212, 3.089, -0.448], [-4.659, 2.501, 0.448], [-4.659, 0.602, 0.448], [-1.553, 2.501, 0.448], [-1.553, 0.602, 0.448], [-10.871, 2.501, 0.448], [-10.871, 0.602, 0.448], [-7.765, 2.501, 0.448], [-7.765, 0.602, 0.448], [-1.553, 0.014, 2.242], [-1.553, 3.089, 2.242], [-10.871, 0.014, 2.242], [-10.871, 3.089, 2.242], [-7.765, 0.014, 2.242], [-7.765, 3.089, 2.242], [-4.659, 0.014, 2.242], [-4.659, 3.089, 2.242], [-3.106, 2.501, 3.138], [-3.106, 0.602, 3.138], [0.0, 2.501, 3.138], [0.0, 0.602, 3.138], [-9.318, 2.501, 3.138], [-9.318, 0.602, 3.138], [-6.212, 2.501, 3.138], [-6.212, 0.602, 3.138], [0.0, 0.014, 4.931], [0.0, 3.089, 4.931], [-9.318, 0.014, 4.931], [-9.318, 3.089, 4.931], [-6.212, 0.014, 4.931], [-6.212, 3.089, 4.931], [-3.106, 0.014, 4.931], [-3.106, 3.089, 4.931], [-1.556, 2.499, 5.818], [-1.558, 0.605, 5.807], [-10.868, 2.499, 5.817], [-10.866, 0.605, 5.806], [-7.766, 2.503, 5.846], [-7.765, 0.599, 5.846], [-4.658, 2.503, 5.846], [-4.659, 0.599, 5.846], [-10.859, 4.984, 7.588], [-1.564, 4.984, 7.589], [-10.863, 3.091, 7.597], [-1.56, 3.091, 7.598], [-4.655, 4.991, 7.656], [-7.768, 4.991, 7.656], [-4.654, 3.086, 7.65], [-7.768, 3.086, 7.65], [0.001, 0.61, 8.42], [-12.423, 2.496, 8.474], [-3.084, 0.602, 8.535], [-9.339, 0.602, 8.534], [-6.211, 2.502, 8.553], [-3.082, 2.501, 8.54], [-9.341, 2.501, 8.539], [-6.211, 0.602, 8.562], [-12.422, 4.973, 10.171], [-12.422, 3.108, 10.232], [-3.0, 4.991, 10.341], [-9.424, 4.991, 10.339], [-6.211, 4.998, 10.375], [-3.042, 3.099, 10.337], [-9.382, 3.099, 10.334], [-6.211, 3.101, 10.358], [-7.827, 0.621, 11.184], [-4.596, 0.621, 11.188], [-4.618, 2.559, 11.243], [-7.805, 2.558, 11.238], [-1.429, 0.617, 11.197], [-10.993, 0.617, 11.2], [-1.478, 2.521, 11.289], [-10.944, 2.52, 11.292], [-0.015, 0.447, 12.969], [-8.197, 0.42, 13.194], [-4.238, 0.42, 13.201], [-0.012, 2.922, 13.353], [-8.26, 2.926, 13.518], [-4.181, 2.926, 13.527], [-10.336, 1.709, 13.992], [-2.109, 1.712, 14.006], [-10.34, 4.125, 13.99], [-2.104, 4.123, 14.005], [-6.219, 4.129, 14.121], [-6.219, 1.703, 14.113], [-0.013, 1.646, 15.428], [-0.013, 4.191, 15.43], [-8.29, 1.66, 15.565], [-4.146, 1.66, 15.578], [-8.291, 4.172, 15.577], [-4.146, 4.172, 15.59], [-10.375, 0.432, 16.106], [-2.071, 0.432, 16.118], [-6.215, 0.431, 16.226], [-2.063, 2.921, 16.37], [-10.382, 2.92, 16.341], [-6.218, 2.918, 16.451], [-8.308, 0.433, 17.765], [-0.017, 0.435, 17.688], [-4.123, 0.434, 17.79], [-8.319, 2.918, 17.896], [-0.009, 2.92, 17.866], [-4.125, 2.919, 17.933], [-6.214, 1.677, 18.657], [-10.384, 1.683, 18.614], [-2.062, 1.691, 18.656], [-6.213, 4.16, 18.655], [-10.384, 4.157, 18.612], [-2.063, 4.15, 18.654], [-8.295, 1.673, 20.055], [-0.022, 1.662, 20.056], [-4.125, 1.67, 20.098], [-8.295, 4.164, 20.053], [-0.022, 4.177, 20.054], [-4.125, 4.169, 20.096], [-6.19, 0.431, 20.815], [-10.384, 0.432, 20.778], [-2.076, 0.433, 20.844], [-6.201, 2.92, 20.946], [-10.385, 2.92, 20.921], [-2.068, 2.921, 21.023]]}}, {"contact_face": "(101)", "contact_strains_percent": [0.6, -1.8], "area_angstrom2": 30.9, "formula": "Al36N36Nb8Ni24", "electron_barrier_eV": 2.81, "hole_barrier_eV": 2.8, "interface_energy_J_per_m2": 2.39, "k_mesh": [6, 4, 1], "largest_force_eV_per_angstrom": 0.085, "relaxation_settled": true, "thickest_mixed_layer_angstrom": 0.0, "contact_atoms": 32, "contact_atoms_over_3.6_angstrom_from_the_semiconductors": 20, "structure_from_the_learned_potential": {"lattice_angstrom": [[0.0, 4.974, 0.0], [-6.212, 0.0, 0.0], [2.258, -0.003, 37.146]], "species": ["Ni", "Ni", "Ni", "Ni", "Ni", "Nb", "Ni", "Nb", "Ni", "Ni", "Al", "N", "N", "Al", "Al", "N", "Al", "N", "N", "Al", "N", "Al", "N", "Al", "Al", "N", "Al", "N", "Al", "N", "Al", "N", "Al", "N", "Al", "N", "Al", "N", "Al", "N", "Al", "N", "Al", "N", "Al", "N", "Al", "N", "Al", "N", "Al", "N", "Al", "N", "Al", "N", "Al", "N", "Al", "N", "Al", "N", "Al", "N", "Al", "N", "N", "Al", "Al", "N", "Al", "N", "Al", "N", "N", "Al", "N", "Al", "Al", "N", "N", "Al", "Ni", "Ni", "Nb", "Ni", "Nb", "Ni", "Ni", "Ni", "Ni", "Ni", "Nb", "Ni", "Ni", "Nb", "Ni", "Ni", "Ni", "Ni", "Nb", "Ni", "Ni", "Nb"], "cartesian_positions_angstrom": [[-3.354, 1.623, -15.732], [-3.359, 4.102, -15.722], [-0.91, 4.087, -15.256], [-0.9, 1.651, -15.189], [-5.085, 2.856, -14.292], [-4.981, 0.385, -14.244], [-2.422, 0.396, -13.709], [-2.761, 2.857, -13.378], [-0.464, 4.007, -12.973], [-0.403, 1.682, -12.798], [-3.045, 5.018, -11.32], [-3.099, 3.089, -11.301], [-0.041, 3.085, -11.236], [-0.006, 5.024, -11.021], [-4.648, 2.504, -10.394], [-4.596, 0.605, -10.332], [-1.588, 2.499, -10.306], [-1.592, 0.612, -10.235], [-4.658, 3.083, -8.581], [-4.632, 4.982, -8.51], [-1.564, 3.088, -8.526], [-1.571, 4.98, -8.461], [-6.199, 0.597, -7.634], [-6.207, 2.499, -7.637], [-3.117, 2.498, -7.622], [-3.115, 0.604, -7.598], [0.004, 0.013, -5.824], [0.002, 3.086, -5.846], [-3.109, 0.011, -5.808], [-3.11, 3.089, -5.837], [-1.553, 2.501, -4.931], [-1.553, 0.602, -4.931], [-4.659, 2.501, -4.931], [-4.659, 0.602, -4.931], [-4.659, 0.014, -3.138], [-4.659, 3.089, -3.138], [-1.553, 0.014, -3.138], [-1.553, 3.089, -3.138], [0.0, 2.501, -2.242], [0.0, 0.602, -2.242], [-3.106, 2.501, -2.242], [-3.106, 0.602, -2.242], [-3.106, 0.014, -0.448], [-3.106, 3.089, -0.448], [0.0, 0.014, -0.448], [0.0, 3.089, -0.448], [-4.659, 2.501, 0.448], [-4.659, 0.602, 0.448], [-1.553, 2.501, 0.448], [-1.553, 0.602, 0.448], [-1.553, 0.014, 2.242], [-1.553, 3.089, 2.242], [-4.659, 0.014, 2.242], [-4.659, 3.089, 2.242], [-3.106, 2.501, 3.138], [-3.106, 0.602, 3.138], [0.0, 2.501, 3.138], [0.0, 0.602, 3.138], [0.0, 0.014, 4.931], [0.0, 3.089, 4.931], [-3.106, 0.014, 4.931], [-3.106, 3.089, 4.931], [-1.557, 2.501, 5.824], [-1.556, 0.601, 5.846], [-4.656, 2.499, 5.808], [-4.656, 0.603, 5.837], [-4.65, 3.093, 7.598], [-4.648, 4.987, 7.622], [-1.557, 4.988, 7.637], [-1.566, 3.086, 7.634], [-6.193, 2.496, 8.461], [-6.202, 0.604, 8.526], [-3.132, 2.497, 8.509], [-3.107, 0.599, 8.58], [-6.172, 3.102, 10.236], [-6.175, 4.989, 10.308], [-3.168, 3.096, 10.331], [-3.116, 4.994, 10.393], [-1.546, 2.541, 11.02], [-1.514, 0.602, 11.235], [-4.664, 0.605, 11.303], [-4.718, 2.534, 11.318], [-1.155, 4.17, 12.797], [-1.097, 1.519, 12.97], [-5.015, 0.37, 13.381], [-5.352, 2.881, 13.706], [-2.793, 2.869, 14.24], [-2.685, 0.368, 14.296], [-0.661, 4.136, 15.188], [-0.651, 1.6, 15.254], [-4.412, 1.615, 15.721], [-4.416, 4.109, 15.729], [-2.325, 0.378, 16.766], [-2.418, 2.867, 16.765], [-5.974, 0.382, 17.243], [-6.08, 2.876, 17.328], [-4.003, 1.622, 18.272], [-4.005, 4.118, 18.274], [-1.508, 1.633, 18.872], [-1.509, 4.109, 18.873], [-5.647, 0.389, 19.818], [-5.749, 2.868, 19.902], [-3.094, 0.38, 20.377], [-3.189, 2.864, 20.383]]}, "structure_relaxed_in_r2scan": {"lattice_angstrom": [[0.0, 4.974, 0.0], [-6.212, 0.0, 0.0], [2.302, -0.002, 37.185]], "species": ["Ni", "Ni", "Ni", "Ni", "Ni", "Nb", "Ni", "Nb", "Ni", "Ni", "Al", "N", "N", "Al", "Al", "N", "Al", "N", "N", "Al", "N", "Al", "N", "Al", "Al", "N", "Al", "N", "Al", "N", "Al", "N", "Al", "N", "Al", "N", "Al", "N", "Al", "N", "Al", "N", "Al", "N", "Al", "N", "Al", "N", "Al", "N", "Al", "N", "Al", "N", "Al", "N", "Al", "N", "Al", "N", "Al", "N", "Al", "N", "Al", "N", "N", "Al", "Al", "N", "Al", "N", "Al", "N", "N", "Al", "N", "Al", "Al", "N", "N", "Al", "Ni", "Ni", "Nb", "Ni", "Nb", "Ni", "Ni", "Ni", "Ni", "Ni", "Nb", "Ni", "Ni", "Nb", "Ni", "Ni", "Ni", "Ni", "Nb", "Ni", "Ni", "Nb"], "cartesian_positions_angstrom": [[-3.376, 1.637, -15.757], [-3.38, 4.099, -15.756], [-0.922, 4.096, -15.266], [-0.913, 1.64, -15.21], [-5.113, 2.859, -14.318], [-4.94, 0.384, -14.264], [-2.442, 0.403, -13.686], [-2.782, 2.875, -13.404], [-0.455, 4.006, -12.992], [-0.387, 1.686, -12.84], [-3.041, 5.023, -11.322], [-3.094, 3.094, -11.3], [-0.039, 3.1, -11.222], [-0.001, 5.038, -11.047], [-4.648, 2.512, -10.413], [-4.595, 0.614, -10.323], [-1.584, 2.508, -10.324], [-1.584, 0.622, -10.226], [-4.654, 3.086, -8.57], [-4.631, 4.986, -8.527], [-1.563, 3.092, -8.518], [-1.567, 4.984, -8.474], [-6.196, 0.6, -7.627], [-6.205, 2.502, -7.647], [-3.116, 2.5, -7.631], [-3.113, 0.605, -7.593], [0.004, 0.014, -5.834], [0.002, 3.087, -5.839], [-3.109, 0.012, -5.818], [-3.109, 3.089, -5.829], [-1.553, 2.501, -4.931], [-1.553, 0.602, -4.931], [-4.659, 2.501, -4.931], [-4.659, 0.602, -4.931], [-4.659, 0.014, -3.138], [-4.659, 3.089, -3.138], [-1.553, 0.014, -3.138], [-1.553, 3.089, -3.138], [0.0, 2.501, -2.242], [0.0, 0.602, -2.242], [-3.106, 2.501, -2.242], [-3.106, 0.602, -2.242], [-3.106, 0.014, -0.448], [-3.106, 3.089, -0.448], [0.0, 0.014, -0.448], [0.0, 3.089, -0.448], [-4.659, 2.501, 0.448], [-4.659, 0.602, 0.448], [-1.553, 2.501, 0.448], [-1.553, 0.602, 0.448], [-1.553, 0.014, 2.242], [-1.553, 3.089, 2.242], [-4.659, 0.014, 2.242], [-4.659, 3.089, 2.242], [-3.106, 2.501, 3.138], [-3.106, 0.602, 3.138], [0.0, 2.501, 3.138], [0.0, 0.602, 3.138], [0.0, 0.014, 4.931], [0.0, 3.089, 4.931], [-3.106, 0.014, 4.931], [-3.106, 3.089, 4.931], [-1.558, 2.501, 5.833], [-1.555, 0.6, 5.839], [-4.656, 2.498, 5.817], [-4.656, 0.602, 5.829], [-4.654, 3.092, 7.592], [-4.651, 4.987, 7.631], [-1.562, 4.989, 7.647], [-1.57, 3.086, 7.626], [-6.199, 2.497, 8.473], [-6.204, 0.606, 8.516], [-3.136, 2.5, 8.526], [-3.113, 0.6, 8.57], [-6.184, 3.109, 10.225], [-6.184, 4.994, 10.322], [-3.173, 3.101, 10.322], [-3.12, 4.999, 10.412], [-1.554, 2.551, 11.045], [-1.518, 0.613, 11.22], [-4.674, 0.607, 11.299], [-4.727, 2.536, 11.321], [-1.174, 4.173, 12.838], [-1.106, 1.519, 12.991], [-4.991, 0.388, 13.402], [-5.331, 2.889, 13.684], [-2.834, 2.87, 14.261], [-2.661, 0.372, 14.315], [-0.65, 4.126, 15.208], [-0.641, 1.609, 15.264], [-4.395, 1.612, 15.753], [-4.399, 4.122, 15.755], [-2.278, 0.381, 16.792], [-2.415, 2.87, 16.789], [-5.955, 0.385, 17.253], [-6.076, 2.877, 17.354], [-3.987, 1.625, 18.288], [-3.989, 4.121, 18.286], [-1.486, 1.634, 18.895], [-1.487, 4.112, 18.894], [-5.609, 0.39, 19.828], [-5.73, 2.871, 19.929], [-3.059, 0.383, 20.393], [-3.196, 2.867, 20.39]]}}], "run_times": ["structure search with the learned potential PET-MAD, 3 runs (104 to 216 atoms): 485 to 1,064 s each on 16 vCPUs (AMD EPYC, Intel Xeon).", "r²SCAN relaxation in our DFT code, 3 runs (104 to 216 atoms): 119 to 632 s each on 16 vCPUs (AMD EPYC).", "r²SCAN single point in our DFT code (164 atoms): 1,577 s on 16 vCPUs (AMD EPYC).", "r²SCAN single point in our DFT code, 2 runs (104 to 216 atoms): 73 to 258 s each on 16 vCPUs (AMD EPYC, Intel Xeon)."]}